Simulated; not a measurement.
{"layers_of": "OH", "formula": "HO", "series": "Only the coverage changes.", "face": "ScSi(010)", "about": "Part of a network of reactions for the thermal atomic layer deposition of ScSi on itself. The slab was cut from the crystal at rev-vdW-DF2's lattice (a = 3.975, b = 9.870, c = 3.658 Å), and is 7.6 Å thick, with its lowest 50% of atoms held and Sc and Si outermost. In rev-vdW-DF2 it had the lowest surface energy of 26 endings of 9 low-index faces that aren't polar, each in its smallest cell, at chemical potentials midway between those of the film's equilibria with its two neighbouring solids. In rev-vdW-DF2's tests of this slab with Cl, CO and an adatom, a finer k-mesh than the energies' moved an energy of adsorption by up to 0.01 eV (0.6%), a wider cell (where the site was the same) by 0.007 eV (0.3%), and more held layers by 0.02 eV (1.1%), where the percentages are of those energies' mean size. Its low work function can bring the program's warning of density in the vacuum, but 7.5 Å more vacuum moved the energies of HN(CH₃)₂, CH₃ and Br by at most 0.001 eV (0.1% of their binding).", "method": "Plane-wave PAW DFT in our DFT code. rev-vdW-DF2 made the structures and vibrations, from starts that learned potentials proposed, and r²SCAN+rVV10, optB88-vdW and RPBE are single points on those structures. optB88-vdW is close kin to rev-vdW-DF2, so their agreement shows little. RPBE has no dispersion, so it binds large fragments too weakly, to the slab and to each other. A star marks what is adsorbed. Energies are electronic, with no zero-point energy unless they say so. PET-MAD ran with D3 dispersion. The slab is Sc32Si32, with its lowest 32 atoms held, in a cell of 1.16 nm² by 25 Å, with a dipole correction. Its k-mesh is 2×2 shifted for structures and 3×3 for energies, which are extrapolated from a Gaussian smearing of 0.2 eV. Each energy had a search for lower electronic states. rev-vdW-DF2's also tested for a magnet, and the other methods have spin only where it found one. Each layer is the lowest that was found with every copy whole and touching the slab, and with no atom of the slab over about 1.8 Å from its site. It has to repeat with the cell, so an order that doesn't fit is missed. Copies may not come within bonding distance, of about 1.25 single bonds, except by metal, Si or B atoms, or as bare P. Nothing here tests a layer against breaking up, or against a compound of the film.", "known_errors": ["Against 9 binding energies of H, O and small molecules on Ru, Rh and Ir, derived from measurements, the mean absolute error was 0.33 eV (29% of the mean size) in rev-vdW-DF2, 0.49 (43%) in r²SCAN+rVV10, 0.33 (29%) in optB88-vdW and 0.29 (25%) in RPBE. In rev-vdW-DF2, all of them were too strong. RPBE's error is mostly that of NH₃ and two alkanes, which it binds too weakly or not at all. In rev-vdW-DF2, 7 differences between them of over 0.2 eV (0.61 on average) were 25% off, and 100% had the right sign. So rev-vdW-DF2 missed our pass mark (0.2 eV and 25%, with differences under 50% off and 85% right in sign). Trends between faces are barely tested. No measured case had a halogen, a precursor or a large ligand, or was on Mo or a compound.", "Against the 7 densest layers seen in vacuum on Ru and Rh, the mean absolute error was 0.10 of a layer (17% of the mean size) in rev-vdW-DF2, 0.14 (23%) in r²SCAN+rVV10, 0.10 (17%) in optB88-vdW and 0.08 (14%) in RPBE. Ours end where one more molecule binds by under 30 kT, partly at assumed temperatures, and Cl's and Br's were 56% and 31% too dense in rev-vdW-DF2, though slow sticking may limit the measured ones. Against 2 measured falls of binding with coverage on Ru, the mean absolute error was 0.18 eV (41% of the mean size) in rev-vdW-DF2, 0.15 (34%) in r²SCAN+rVV10, 0.18 (40%) in optB88-vdW and 0.07 (16%) in RPBE. So rev-vdW-DF2 met our pass mark (20% in the layers, and 0.2 eV and 50% in the falls). No measured case was of a large ligand, or on Mo or a compound.", "For 42 random fragments and faces, a search twice as long from another seed differed by 0.010 eV a copy on average over 216 counts (4% of their mean change with coverage), and 0.24 at worst, where no atom of the slab had moved by over 0.8 Å. Where one had, it was 0.037 eV a copy on average over 69 counts (11% of their mean change with coverage), and 0.23 at worst.", "In 54 random cases with no spin in the narrower cells, VASP's r²SCAN+rVV10 gave the changes in a copy's mean energy with coverage within 0.011 eV of this program's on average (2.4% of their mean size), and 0.05 eV at worst."], "search": "At each count the learned potential PET-MAD began 64 to 96 relaxations, of ordered and random arrangements and of changes to the lowest. Another learned potential also ranked the lowest, with short anneals. DFT relaxed up to 4 of each count, and a lower one may exist.", "reaction": "H2O(g) → OH* + 0.5 H2(g)", "how_to_read": "A further copy's energy is the mean for those added since the row before. Structures have z from the clean slab's highest atom. Distances between copies leave out H. Only the last listed copy vibrates, with everything else still, and it needn't be a typical one.", "clean_face_in_rev-vdW-DF2": {"sides_Å": [[10.8, 0.0], [-0.9, 10.77]], "repeats_of_its_smallest_cell": 8, "work_function_eV": 2.93, "highest_atoms_Å": "Si 6.81 7.40 -2.08; Si 1.41 7.40 -2.08; Si 4.34 4.71 -2.08; Si 7.26 2.02 -2.08; Si 9.74 4.71 -2.08; Si 1.86 2.02 -2.08; Si 3.89 10.10 -2.08; Si 9.29 10.10 -2.08; Si 5.58 6.06 -0.42; Si 0.17 6.06 -0.42; Si 3.10 3.37 -0.42; Si 6.02 0.67 -0.42; Si 8.50 3.37 -0.42; Si 0.62 0.67 -0.42; Si 2.65 8.75 -0.42; Si 8.05 8.75 -0.42; Sc 8.28 6.06 0.00; Sc 2.87 6.06 0.00; Sc 5.80 3.37 0.00; Sc 8.72 0.67 0.00; Sc 0.40 3.37 0.00; Sc 3.32 0.67 0.00; Sc 5.35 8.75 0.00; Sc -0.05 8.75 0.00"}, "layers": [{"copies": 1, "per_nm²": 0.9, "each_further_copy_eV": {"rev-vdW-DF2": -1.81, "r²SCAN+rVV10": -1.89, "optB88-vdW": -1.93, "RPBE": -1.49, "range": "0.44 eV, 25% of their mean size (0.12 eV without RPBE)", "signs": "agree"}, "in_rev-vdW-DF2": {"copies_by_their_bonds": {"O to 2 Sc": 1}, "bonds_to_the_slab_Å": {"O–Sc": "2.18"}, "mean_bader_charge_e": -0.75, "work_function_eV": 3.04, "largest_move_of_a_slab_atom_Å": 0.3, "the_last_copy's_wavenumbers_cm-1": "170 227 357 493 715 3617", "structure_Å": "O 4.09 7.42 1.66; H 3.47 8.00 2.14"}}, {"copies": 4, "per_nm²": 3.4, "each_further_copy_eV": {"rev-vdW-DF2": -1.88, "r²SCAN+rVV10": -1.96, "optB88-vdW": -2.0, "RPBE": -1.54, "range": "0.46 eV, 25% of their mean size (0.12 eV without RPBE)", "signs": "agree"}, "mean_of_all_copies_eV": {"rev-vdW-DF2": -1.86, "r²SCAN+rVV10": -1.95, "optB88-vdW": -1.98, "RPBE": -1.53}, "in_rev-vdW-DF2": {"copies_by_their_bonds": {"O to 2 Sc": 4}, "bonds_to_the_slab_Å": {"O–Sc": "2.18"}, "to_the_nearest_other_copy_Å": "3.97 to 3.98", "mean_bader_charge_e": -0.74, "work_function_eV": 3.28, "largest_move_of_a_slab_atom_Å": 0.31, "the_last_copy's_wavenumbers_cm-1": "165 230 359 537 751 3602", "structure_Å": "O 6.58 10.10 1.68; H 5.96 10.67 2.18; O 9.50 7.41 1.68; H 8.89 7.98 2.18; O 1.62 4.72 1.68; H 1.01 5.29 2.18; O 4.55 2.03 1.68; H 3.93 2.59 2.18"}}, {"copies": 6, "per_nm²": 5.2, "each_further_copy_eV": {"rev-vdW-DF2": -1.34, "r²SCAN+rVV10": -1.41, "optB88-vdW": -1.5, "RPBE": -0.96, "range": "0.54 eV, 41% of their mean size (0.16 eV without RPBE)", "signs": "agree"}, "mean_of_all_copies_eV": {"rev-vdW-DF2": -1.69, "r²SCAN+rVV10": -1.77, "optB88-vdW": -1.82, "RPBE": -1.34}, "in_rev-vdW-DF2": {"copies_by_their_bonds": {"O to 2 Sc": 6}, "bonds_to_the_slab_Å": {"O–Sc": "2.10 to 2.25"}, "to_the_nearest_other_copy_Å": "2.95 to 2.96", "mean_bader_charge_e": -0.73, "work_function_eV": 3.36, "largest_move_of_a_slab_atom_Å": 0.78, "the_last_copy's_wavenumbers_cm-1": "172 242 367 498 697 3608", "structure_Å": "O 1.60 4.78 1.79; H 2.18 4.17 2.28; O 1.22 10.02 1.79; H 0.63 10.64 2.28; O 4.66 1.99 1.80; H 5.27 1.48 2.36; O 9.45 4.96 1.78; H 10.04 5.47 2.37; O 9.86 2.04 1.80; H 9.25 2.56 2.36; O 4.17 9.84 1.78; H 3.58 9.34 2.37"}}, {"copies": 8, "per_nm²": 6.9, "mean_of_all_copies_eV": {"rev-vdW-DF2": -1.64, "r²SCAN+rVV10": -1.72, "optB88-vdW": -1.77, "RPBE": -1.25}, "in_rev-vdW-DF2": {"copies_by_their_bonds": {"O to 2 Sc": 8}, "bonds_to_the_slab_Å": {"O–Sc": "2.11 to 2.23"}, "to_the_nearest_other_copy_Å": "2.71 to 3.42", "mean_bader_charge_e": -0.72, "work_function_eV": 3.42, "largest_move_of_a_slab_atom_Å": 0.92, "the_last_copy's_wavenumbers_cm-1": "162 228 352 486 719 3618", "structure_Å": "O 4.12 9.94 1.81; H 3.43 9.41 2.26; O 4.72 2.22 1.86; H 4.10 2.77 2.38; O 7.10 4.67 1.74; H 7.71 4.10 2.24; O 1.43 10.23 1.87; H 0.76 10.67 2.44; O 10.08 2.24 1.85; H 10.59 1.82 2.57; O 6.81 10.25 1.85; H 6.15 10.72 2.39; O 9.53 10.06 1.84; H 8.84 9.54 2.29; O 1.67 4.67 1.76; H 1.11 5.20 2.36"}}, {"copies": 10, "per_nm²": 8.6, "mean_of_all_copies_eV": {"rev-vdW-DF2": -1.61, "r²SCAN+rVV10": -1.71, "optB88-vdW": -1.75, "RPBE": -1.21}, "in_rev-vdW-DF2": {"copies_by_their_bonds": {"O to 2 Sc": 10}, "bonds_to_the_slab_Å": {"O–Sc": "2.11 to 2.23"}, "to_the_nearest_other_copy_Å": "2.80 to 2.94", "mean_bader_charge_e": -0.71, "work_function_eV": 3.42, "largest_move_of_a_slab_atom_Å": 0.88, "the_last_copy's_wavenumbers_cm-1": "205 284 326 629 828 3538", "structure_Å": "O 6.73 7.32 1.74; H 7.35 7.99 2.10; O 6.80 4.38 1.90; H 6.27 4.86 2.56; O 1.66 4.79 1.89; H 1.07 5.35 2.43; O 1.08 9.93 1.83; H 0.53 10.55 2.35; O 4.64 2.05 1.89; H 5.24 1.51 2.43; O 1.85 2.00 1.72; H 2.41 2.62 2.24; O 9.57 4.73 1.71; H 9.06 4.10 2.26; O 9.80 1.90 1.83; H 10.45 1.40 2.36; O 3.80 7.15 1.90; H 4.32 6.65 2.56; O 3.92 9.93 1.71; H 3.33 9.37 2.26"}}, {"copies": 12, "per_nm²": 10.3, "mean_of_all_copies_eV": {"rev-vdW-DF2": -1.58, "r²SCAN+rVV10": -1.68, "optB88-vdW": -1.72, "RPBE": -1.17}, "in_rev-vdW-DF2": {"copies_by_their_bonds": {"O to 2 Sc": 12}, "bonds_to_the_slab_Å": {"O–Sc": "2.15 to 2.22"}, "to_the_nearest_other_copy_Å": "2.78", "mean_bader_charge_e": -0.71, "work_function_eV": 3.49, "largest_move_of_a_slab_atom_Å": 0.93, "the_last_copy's_wavenumbers_cm-1": "189 285 333 469 735 3634", "structure_Å": "O 9.75 4.73 1.80; H 10.34 5.37 2.26; O 4.71 2.13 1.88; H 4.15 2.63 2.50; O 9.87 1.86 1.88; H 9.32 2.38 2.50; O 9.66 7.51 1.88; H 9.10 8.01 2.50; O 4.02 7.25 1.88; H 3.47 7.76 2.50; O 3.90 10.11 1.80; H 4.49 10.75 2.26; O 1.73 4.87 1.88; H 2.27 4.35 2.50; O 6.68 10.25 1.88; H 7.23 9.73 2.50; O 1.84 2.00 1.79; H 1.26 1.36 2.25; O 1.04 9.99 1.88; H 1.60 9.49 2.50; O 6.80 7.39 1.79; H 6.21 6.75 2.25; O 6.89 4.61 1.88; H 7.45 4.10 2.50"}}, {"copies": 14, "per_nm²": 12.0, "mean_of_all_copies_eV": {"rev-vdW-DF2": -1.51, "r²SCAN+rVV10": -1.62, "optB88-vdW": -1.65, "RPBE": -1.07}, "in_rev-vdW-DF2": {"copies_by_their_bonds": {"O to 2 Sc": 14}, "bonds_to_the_slab_Å": {"O–Sc": "2.11 to 2.19"}, "to_the_nearest_other_copy_Å": "2.66 to 2.77", "mean_bader_charge_e": -0.69, "work_function_eV": 3.7, "largest_move_of_a_slab_atom_Å": 1.11, "the_last_copy's_wavenumbers_cm-1": "227 303 377 597 763 3597", "structure_Å": "O 4.32 4.82 2.04; H 3.84 4.19 2.61; O 6.88 7.48 1.77; H 7.49 8.07 2.25; O 1.42 7.29 2.04; H 1.90 7.93 2.61; O 7.02 4.63 1.98; H 6.43 5.13 2.58; O 6.81 10.24 1.90; H 6.28 10.75 2.55; O 1.58 4.59 2.04; H 0.95 5.16 2.51; O 1.16 10.02 1.98; H 0.58 10.68 2.41; O 4.59 2.10 1.98; H 5.16 1.43 2.41; O 9.53 7.49 1.98; H 10.12 6.98 2.57; O 1.78 1.92 1.81; H 2.27 2.55 2.37; O 9.67 4.63 1.76; H 9.05 4.05 2.25; O 9.74 1.87 1.90; H 10.26 1.36 2.55; O 4.16 7.52 2.04; H 4.79 6.95 2.51; O 3.97 10.20 1.81; H 3.48 9.57 2.37"}}, {"copies": 16, "per_nm²": 13.8, "mean_of_all_copies_eV": {"rev-vdW-DF2": -1.45, "r²SCAN+rVV10": -1.56, "optB88-vdW": -1.6, "RPBE": -0.99}, "in_rev-vdW-DF2": {"copies_by_their_bonds": {"O to 2 Sc": 16}, "bonds_to_the_slab_Å": {"O–Sc": "2.12 to 2.16"}, "to_the_nearest_other_copy_Å": "2.71", "mean_bader_charge_e": -0.68, "work_function_eV": 3.91, "largest_move_of_a_slab_atom_Å": 1.03, "the_last_copy's_wavenumbers_cm-1": "260 328 396 637 756 3598", "structure_Å": "O 4.52 2.05 2.09; H 5.16 1.46 2.53; O 1.67 4.67 2.09; H 1.03 5.26 2.54; O 1.82 1.98 1.87; H 2.34 2.55 2.47; O 1.37 7.36 1.87; H 1.89 7.93 2.48; O 7.22 1.98 1.87; H 7.74 2.54 2.47; O 6.77 7.36 1.87; H 7.30 7.93 2.47; O 9.77 4.75 1.86; H 9.25 4.18 2.46; O 3.92 10.13 1.86; H 3.40 9.57 2.46; O 1.23 10.06 2.09; H 0.59 10.64 2.54; O 9.92 2.06 2.09; H 10.56 1.46 2.53; O 6.63 10.06 2.09; H 5.99 10.64 2.54; O 9.47 7.44 2.09; H 10.11 6.85 2.53; O 9.32 10.13 1.86; H 8.80 9.57 2.46; O 4.37 4.75 1.86; H 3.85 4.18 2.46; O 4.07 7.44 2.09; H 4.71 6.85 2.54; O 7.08 4.67 2.09; H 6.44 5.26 2.54"}}, {"copies": 17, "per_nm²": 14.6, "mean_of_all_copies_eV": {"rev-vdW-DF2": -1.38, "r²SCAN+rVV10": -1.48, "optB88-vdW": -1.51, "RPBE": -0.9}, "in_rev-vdW-DF2": {"copies_by_their_bonds": {"O to 2 Sc": 13, "O to 2 Sc and 1 Si": 3, "O to 1 Sc": 1}, "bonds_to_the_slab_Å": {"O–Sc": "2.00 to 2.39", "O–Si": "1.77 to 1.94"}, "to_the_nearest_other_copy_Å": "2.46 to 2.74", "mean_bader_charge_e": -0.71, "work_function_eV": 3.41, "largest_move_of_a_slab_atom_Å": 1.32, "the_last_copy_is_bonded": "O to 2 Sc", "the_last_copy's_wavenumbers_cm-1": "241 338 388 592 790 3582", "structure_Å": "O 1.78 2.03 1.79; H 2.39 2.54 2.35; O 1.84 7.79 0.91; H 2.22 7.97 1.80; O 10.14 6.80 0.66; H 10.44 6.53 1.58; O 4.41 4.58 1.97; H 3.79 4.12 2.57; O 7.03 4.45 2.11; H 6.38 5.02 2.56; O 1.65 4.83 1.94; H 1.06 5.34 2.53; O 3.63 9.69 0.92; H 3.26 9.50 1.82; O 4.18 7.33 1.98; H 4.72 6.76 2.56; O 9.18 10.19 2.21; H 8.72 9.71 2.92; O 9.87 2.05 2.03; H 10.48 1.46 2.51; O -0.30 7.79 2.89; H -0.08 8.02 3.80; O 4.43 1.76 2.05; H 5.08 1.23 2.55; O 6.43 9.87 2.04; H 5.84 10.48 2.50; O 7.06 7.21 1.74; H 7.56 7.81 2.33; O 7.13 1.77 2.09; H 7.64 2.39 2.65; O 9.71 4.66 1.81; H 9.29 4.01 2.41; O 1.35 10.18 2.07; H 0.92 10.87 2.62"}}, {"copies": 18, "per_nm²": 15.5, "mean_of_all_copies_eV": {"rev-vdW-DF2": -1.29, "r²SCAN+rVV10": -1.38, "optB88-vdW": -1.41, "RPBE": -0.81}, "in_rev-vdW-DF2": {"copies_by_their_bonds": {"O to 2 Sc": 10, "O to 2 Sc and 1 Si": 6, "O to 1 Sc": 2}, "bonds_to_the_slab_Å": {"O–Sc": "1.96 to 2.33", "O–Si": "1.80 to 1.89"}, "to_the_nearest_other_copy_Å": "2.54 to 2.80", "mean_bader_charge_e": -0.74, "work_function_eV": 2.93, "largest_move_of_a_slab_atom_Å": 1.43, "the_last_copy_is_bonded": "O to 2 Sc", "the_last_copy's_wavenumbers_cm-1": "180 332 353 403 660 3676", "structure_Å": "O 4.02 7.53 1.95; H 3.47 8.07 2.54; O 4.62 5.27 0.93; H 4.73 5.80 1.76; O 1.81 4.45 1.81; H 1.62 4.57 2.75; O 1.27 10.38 2.03; H 2.05 10.13 2.57; O -0.90 8.76 3.16; H -0.61 9.27 3.93; O 9.75 5.02 1.79; H 10.38 5.70 2.09; O 6.35 7.12 0.82; H 6.29 6.75 1.73; O 4.79 -0.37 1.79; H 5.42 0.32 2.09; O 4.95 3.37 3.16; H 5.24 3.87 3.93; O 3.75 2.78 0.85; H 3.20 3.23 1.56; O 8.70 8.17 0.85; H 8.15 8.62 1.56; O 9.57 10.65 0.93; H 9.68 11.18 1.75; O 6.77 9.84 1.81; H 6.57 9.95 2.75; O 1.40 1.74 0.82; H 1.33 1.37 1.73; O 7.12 4.99 2.03; H 7.89 4.75 2.57; O 9.88 2.14 1.95; H 9.32 2.68 2.54; O 7.10 1.86 2.20; H 7.04 1.77 3.16; O 1.25 7.24 2.20; H 1.20 7.16 3.16"}}], "denser_layers": "With 19 copies PET-MAD's relaxations left no such layer: two copies came within bonding distance (22 starts); one of the slab's atoms left its site (10 starts). DFT didn't try that count. So the last row is where the search ended, and a real layer may saturate before or after it.", "unevenness": "In rev-vdW-DF2 these counts lie above patches of a thinner and a denser layer: 6 (0.21 eV a cell). Either the copies gather into islands, or the denser layer rebuilds the face, or the cell or the search missed a lower arrangement.", "whether_the_methods_agree_on_further_copies": {"margin_eV": 0.05, "on_each_member's_sign": {"agree": 3, "disagree": 0}, "on_each_pair's_order": {"agree": 3, "disagree": 0}}, "doubts": ["Some of these results are doubtful; see the notes after them."], "notes_on_the_results": {"doubts": ["With 8, 10, 12, 14, 16, 17, 18 in the cell, atoms of the slab move by up to 1.4 Å, which the listed structures don't show. So those energies include a lifting of atoms or a rebuilding of the face, which wasn't searched for itself. They can lie several eV a cell above the lowest, so no further copy's energy is listed between such a row and the next."]}, "run_times": ["a search for a fragment's layers with the learned potential PET-MAD (112 atoms): 4,861 s on 16 vCPUs (Intel Xeon).", "anneals by molecular dynamics, and relaxations with a learned potential, and not DFT, 10 runs (66 to 100 atoms): 89 to 143 s each on one shared H100.", "relaxations with a learned potential, and not DFT, 10 runs (66 to 100 atoms): 1 to 2 s each on one shared H100.", "rev-vdW-DF2 relaxation of a slab in our DFT code, 41 runs (64 to 100 atoms): 42 to 312 s each on 16 vCPUs (AMD EPYC, Intel Xeon).", "rev-vdW-DF2 single point on a slab in our DFT code, with a search for lower electronic states, 12 runs (64 to 100 atoms): 26 to 760 s each on 16 vCPUs (AMD EPYC, Intel Xeon).", "r²SCAN+rVV10 single point on a slab in our DFT code, with a search for lower electronic states, 11 runs (64 to 100 atoms): 99 to 265 s each on 16 vCPUs (AMD EPYC, Intel Xeon).", "optB88-vdW single point on a slab in our DFT code, with a search for lower electronic states, 11 runs (64 to 100 atoms): 34 to 181 s each on 16 vCPUs (AMD EPYC, Intel Xeon).", "RPBE single point on a slab in our DFT code, with a search for lower electronic states, 11 runs (64 to 100 atoms): 32 to 108 s each on 16 vCPUs (AMD EPYC, Intel Xeon).", "rev-vdW-DF2 force constants of an adsorbate by finite differences in our DFT code, 10 runs (66 to 100 atoms): 158 to 353 s each on 16 vCPUs (AMD EPYC, Intel Xeon)."]}